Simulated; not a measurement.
{"formula": "Rb2PbPuS4", "space_group": "P2/m", "property": "relaxed structure and formation energy", "method": {"name": "r²SCAN+rVV10", "program": "dft", "known_error": "On compounds of Pa to Cm in our tests, with or without rVV10, it missed over 50 measured formation enthalpies by 0.07 to 0.08 eV per atom and 147 volumes by 2.2% on average."}, "notes": ["A learned potential took the relaxation's first steps, and DFT finished it. No distortion of lower symmetry was looked for, except any that an order of spins or orbitals brings, so the crystal may be unstable against one.", "The values with spin–orbit coupling rest on a further run, with no atom moved and the spins started along c. All the others leave it out. With Pa to Cm we haven't tested the coupling's effect on the formation energy against measurement, and it can differ much between functionals and between programs.", "The hull is built from a list of measured and predicted phases of these elements, in the same method. Most of those were relaxed by a learned potential and then loosely by DFT, which in a few left the potential's cell as it was.", "In our tests the cohesive energies of Th to Cm missed by up to 1 eV per atom.", "Without spin–orbit coupling, which lowers free atoms of Tl, Pb, Bi and Po, the cohesive energy is too high.", "The density takes Pu's mass number as 244.", "A label such as Rb1 counts that element's sites, in the structure's order.", "The formation energy is relative to bcc Rb, fcc Pb, distorted δ-Pu (not its usual form, antiferromagnetic in r²SCAN+rVV10, unlike the real metal) and orthorhombic S₈.", "Our list of phases has no other structure of this formula, so none was compared.", "A partly filled 5f shell has several states in r²SCAN, and a calculation can end in one that is up to 0.1 eV per atom above the lowest, with another gap and another ranking of the magnetic orders.", "The moments on plutonium are the spins alone, without the orbital moment, which opposes the spin and is usually as large or larger. The real moments on plutonium, and their order, may be quite different, or they may vanish. With five 5f electrons plutonium's real moment is about 1 μB at most, and with six it is zero, so a larger spin here doesn't mean a larger real moment.", "Plutonium has no stable isotope, so this crystal is radioactive.", "r²SCAN+rVV10 can choose the wrong magnetic order, or give one to a crystal that really has none."], "structure": {"cell": {"a": 7.307, "b": 4.178, "c": 7.886, "beta": 107.47}, "sites": [["Rb", "1a", 0, 0, 0], ["Rb", "1e", 0.5, 0.5, 0], ["Pb", "1f", 0, 0.5, 0.5], ["Pu", "1g", 0.5, 0, 0.5], ["S", "2m", 0.2616, 0, 0.6991], ["S", "2n", 0.2889, 0.5, 0.3069]], "relaxed_in": "r²SCAN+rVV10", "before_relaxation": {"source": "a calculated one from the Alexandria database", "space_group": "P2/m", "cell": {"a": 7.386, "b": 4.209, "c": 7.961, "beta": 107.41}, "sites": [["Rb", "1a", 0, 0, 0], ["Rb", "1e", 0.5, 0.5, 0], ["Pb", "1f", 0, 0.5, 0.5], ["Pu", "1g", 0.5, 0, 0.5], ["S", "2m", 0.2621, 0, 0.6963], ["S", "2n", 0.2914, 0.5, 0.3099]]}}, "values": {"formation_energy_eV_per_atom": -1.457, "energy_above_hull_meV_per_atom": 0, "cohesive_energy_eV_per_atom": 4.05, "band_gap_eV": 0.44, "gap_is_direct": false, "least_direct_gap_eV": 0.63, "density_g_per_cm3": 5.43, "volume_Å3_per_atom": 28.71, "magnetic_order": "antiferromagnetic", "kind_of_order_is_decided_in_this_method": true, "net_moment_μB_per_formula_unit": 0.0, "formation_energy_with_spin_orbit_eV_per_atom": -1.433, "band_gap_with_spin_orbit_eV": 0.41, "dimensions_of_bonding": 3, "is_polar": false, "nearest_neighbours_Å": {"Pu–S": 2.67, "Pb–S": 2.95, "Rb–S": 3.24}, "neighbours": {"Rb1": "6 S (4 at 3.41 and 2 at 3.47 Å) [RbS₆ octahedron, angles 76 to 104°]", "Rb2": "6 S (2 at 3.24 and 4 at 3.25 Å) [RbS₆ octahedron, angles 74 to 106°]", "Pb": "6 S at 2.95 Å [PbS₆ octahedron, angles 80 to 100°]", "Pu": "6 S (2 at 2.67 and 4 at 2.77 Å) [PuS₆ octahedron, angles 82 to 98°]", "S1": "1 Pu at 2.67 Å, 2 Pb at 2.95 Å and 3 Rb (2 at 3.25 and 1 at 3.47 Å)", "S2": "2 Pu at 2.77 Å, 1 Pb at 2.95 Å and 3 Rb (1 at 3.24 and 2 at 3.41 Å)"}, "lowest_mixture_of_other_formulas": [{"formula": "Rb2PuS3", "space_group": "C2/m", "share_of_atoms": 0.75, "formation_energy_eV_per_atom": -1.693, "structure_is_from": "Alexandria"}, {"formula": "PbS", "space_group": "Fm-3m", "share_of_atoms": 0.25, "formation_energy_eV_per_atom": -0.671, "structure_is_from": "the Materials Project"}], "energy_above_that_mixture_meV_per_atom": -20}, "notes_on_the_results": {"notes": ["Through its 6 S, Pb shares edges with 2 Pb and 4 Pu. Through its 6 S, Pu shares edges with 4 Pb and 2 Pu. That count leaves out Rb.", "Its gap is called direct or indirect in the zone of the magnetic cell, which is twice as large as the crystal's primitive cell and folds its bands. r²SCAN puts the filled 5f levels of plutonium too high and the empty ones too low, so the real gap may be much wider than r²SCAN's.", "Spin–orbit coupling changes the gap by at most a third, and on average narrows the direct gaps by under a third of the least one, so the bands are taken not to be inverted by it.", "A run with spin–orbit coupling can settle in several states, so it was started both afresh and from the saved density of a run without the coupling. The start from the density gives the values with the coupling, since it ended 23 meV per Pu atom below the fresh start, which had a gap of 0.49 eV. These starts can't rule out a still lower state. Each run that read the density was on the DFT code, and its time includes a repeat of the run that saved it."]}, "run_times": {"relaxation_and_ground_state": ["The learned potential PET-OMat, first guess at the structure, which DFT may not use (8 atoms): 9 s on 4 vCPUs (AMD EPYC).", "r²SCAN+rVV10 single point, 6 runs (8 atoms, spin-polarised): from 24 s to 61 s (both of those: 96 k-points, light settings) on 4 vCPUs, summing to 4.0 min.", "r²SCAN+rVV10 single point, 13 runs (spin-polarised): from 11 s (16 atoms, 40 k-points, light settings) to 68 s (32 atoms, 24 k-points, light settings) on 16 vCPUs, summing to 7.3 min.", "r²SCAN+rVV10 relaxation (8 atoms, 80 k-points, spin-polarised, 5 steps): 54 s on 16 vCPUs (Intel Xeon).", "r²SCAN+rVV10 single point with band energies, 4 runs (16 atoms, spin-polarised): from 42 s (30 k-points, bands at 13 k-points) to 91 s (100 k-points, bands at 102 k-points) on 16 vCPUs (Intel Xeon), summing to 4.4 min.", "r²SCAN+rVV10+SOC single point with band energies, 2 runs (16 atoms, 30 k-points): 7.3 min (bands at 13 k-points) and 42 min (with a search for the band edges over many further k-points) on 16 vCPUs (Intel Xeon).", "r²SCAN+rVV10+SOC single point with band energies, 2 runs (16 atoms, 30 k-points): 12 min (bands at 13 k-points) and 74 min (with a search for the band edges over many further k-points) on 4 vCPUs (Intel Xeon).", "Together these used 23 vCPU-hours."]}}